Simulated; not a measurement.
{"material": "Ba on α-Ga₂O₃(0001)", "family": "contacts to zinc oxide and gallium oxide", "design": {"semiconductor": "alpha-Ga2O3", "face": "(0001)", "contact": "Ba"}, "name": "Ba on α-Ga₂O₃(0001)", "semiconductor": "alpha-Ga2O3", "semiconductor_face": "(0001)", "contact": "Ba", "contact_structure": "bcc", "contact_space_group": "Im-3m", "spin": "none, so any magnetic order is left out", "terminating_element": null, "segregated_element": null, "method": "Periodic cells of alternating semiconductor and contact, each with two interfaces and its own orientation of the contact, which takes the strain. The learned potential PET-MAD chose each cell's endings and arrangement. Our DFT code then relaxed all but the semiconductor's middle in r²SCAN (PAW, 480 eV). A barrier joins r²SCAN's Fermi level to the bulk's HSE06 band edges through the electrostatic potential in that middle, with spin–orbit coupling in the valence edge. It and the interface energy are means of the cell's two interfaces. The interface energy is against the bulk semiconductor and the strained contact, whose strain energy is the learned potential's, at the chemical potentials given, which are in the middle of any range that is left free, and against the pure element for any added atoms. That with no reservoir has each cell at the potentials that favour it least, of those that the two crystals allow. A relaxation has settled once its forces are under 0.12 eV/Å and the next step promises under 0.03 eV, or once they are under 0.35 eV/Å and two steps have gained under 0.03 eV.", "check_against_measurements": {"summary": "This method failed its comparison with measurements on such contacts. Against published electron barriers of 28 contacts on ZnO and β-Ga₂O₃, it was 0.57 eV off (root mean square), and 0.28 eV too low on average. The difference between two contacts was 0.75 eV off, which is worse than the 0.25 eV of predicting none, as it makes barriers vary with the metal far more than measured ones do. Compounds and interface energies are unchecked. That comparison came before the search was made to favour stoichiometric faces, and a rerun of most of its cases was still worse than predicting none. The calculated gaps of ZnO and β-Ga₂O₃ are only 2.50 and 4.19 eV, against a measured 3.35 (as quoted in Allen's thesis, University of Canterbury, 2008) and 4.88 (as quoted by Mock et al., Physical Review B 96, 245205, 2017), so hole barriers are probably too low. So these values are this method's, and aren't known to be a real contact's.", "properties": {}}, "notes": ["every interface is clean and at 0 K; the search lets the outer 3 to 4 Å of each crystal mix, which for a reactive metal can take up most or all of the contact, as that may be only 11 Å thick", "the search is short and can miss the lowest arrangement, and the barriers have no image lowering or band bending", "the k-mesh is shifted to leave out the zone's centre, so states at a band's very edge aren't sampled; a negative barrier means that the Fermi level lies in the band, and its size is rough", "VASP supplied the band edges' small steps from the k-mesh to the true extrema, and the spin–orbit shift", "in choosing the cells, any more or less O than a stoichiometric face has was priced at whichever end of the semiconductor's range of chemical potentials favours it least"], "caution": "Some of these results are doubtful; see the notes after them.", "electron_barrier_eV": -0.29, "hole_barrier_eV": 4.92, "hse06_band_gap_eV": 4.62, "interface_energy_J_per_m2": -3.62, "interface_energy_with_no_reservoir_J_per_m2": -2.33, "values_are": "means over the cells", "cells_without_a_result": 0, "barrier_standard_error_eV": 0.45, "barrier_standard_error_is": "from the difference between a cell's two interfaces", "chemical_potentials_against_the_elements_eV": {"Ga": -2.59, "O": -1.72, "Ba": 0.0}, "cells": [{"contact_face": "(211)", "contact_strains_percent": [4.3, -1.6], "area_angstrom2": 64.5, "formula": "Ba15Ga60O96", "electron_barrier_eV": -0.29, "hole_barrier_eV": 4.92, "interface_energy_J_per_m2": -3.62, "rough_electron_barriers_at_the_semiconductors_upper_and_lower_faces_from_the_field_in_its_middle_eV": [-0.74, 0.16], "depth_of_the_deepest_atom_whose_bonding_differs_from_the_bulks_angstrom": 5.1, "k_mesh": [4, 4, 1], "largest_force_eV_per_angstrom": 0.068, "relaxation_settled": true, "thickest_mixed_layer_angstrom": 5.7, "contact_atoms": 15, "contact_atoms_over_3.6_angstrom_from_the_semiconductors": 0, "structure_from_the_learned_potential": {"lattice_angstrom": [[0.0, 8.633, 0.0], [-7.476, -4.317, 0.0], [0.667, 0.695, 35.992]], "species": ["O", "Ba", "Ba", "O", "Ga", "O", "O", "Ga", "Ba", "O", "Ba", "O", "O", "Ga", "Ga", "Ga", "Ga", "O", "O", "O", "O", "O", "O", "O", "O", "O", "Ga", "Ga", "Ga", "Ga", "Ga", "Ga", "O", "O", "O", "O", "O", "O", "O", "O", "O", "Ga", "Ga", "Ga", "Ga", "Ga", "Ga", "O", "O", "O", "O", "O", "O", "O", "O", "O", "Ga", "Ga", "Ga", "Ga", "Ga", "Ga", "O", "O", "O", "O", "O", "O", "O", "O", "O", "Ga", "Ga", "Ga", "Ga", "Ga", "Ga", "O", "O", "O", "O", "O", "O", "O", "O", "O", "Ga", "Ga", "Ga", "Ga", "Ga", "Ga", "O", "O", "O", "O", "O", "O", "O", "O", "O", "Ga", "Ga", "Ga", "Ga", "Ga", "Ga", "O", "O", "O", "O", "O", "O", "O", "O", "O", "Ga", "Ga", "Ga", "Ga", "Ga", "Ga", "O", "O", "O", "O", "O", "O", "O", "O", "O", "Ga", "Ga", "Ga", "Ga", "Ga", "Ga", "Ga", "O", "O", "O", "O", "O", "O", "O", "O", "O", "Ga", "Ga", "O", "Ba", "Ga", "Ba", "O", "Ba", "O", "O", "Ga", "Ga", "O", "O", "Ba", "O", "Ba", "O", "Ba", "Ba", "Ba", "Ba", "Ba", "Ba"], "cartesian_positions_angstrom": [[-0.736, 4.232, -14.57], [-1.36, 6.545, -13.471], [-6.315, -2.321, -13.727], [-4.318, 4.563, -13.5], [-5.608, 3.14, -13.133], [-2.46, 1.487, -12.79], [-7.321, 4.197, -12.91], [-1.111, 0.716, -11.763], [-2.595, 3.83, -11.427], [-0.117, 2.31, -11.409], [-4.492, 0.292, -11.469], [-2.123, -0.865, -11.268], [-4.956, 2.777, -11.313], [-0.018, 5.701, -10.392], [-7.412, -1.688, -9.575], [-2.443, -1.364, -9.468], [-5.032, 2.959, -9.466], [-0.8, 4.268, -9.172], [-3.314, 5.678, -9.158], [-5.672, -1.47, -9.086], [-5.948, 1.374, -9.059], [-3.24, 2.837, -9.051], [-1.011, 1.234, -9.06], [-3.408, 0.131, -9.027], [-0.675, 6.991, -8.951], [-5.857, 4.474, -8.981], [-2.464, 4.314, -8.086], [-5.017, -0.032, -8.029], [-0.004, -0.002, -8.035], [-4.968, 5.756, -7.791], [-2.521, 1.428, -7.762], [-7.462, 1.461, -7.475], [-1.723, 2.969, -6.817], [-4.01, 4.341, -6.798], [-4.228, -1.363, -6.782], [-4.239, 1.33, -6.778], [-1.558, -0.032, -6.795], [-1.723, 5.625, -6.765], [-6.537, -0.01, -6.759], [-6.704, -2.985, -6.768], [-6.682, 3.002, -6.73], [-0.022, 2.839, -5.9], [-2.52, -1.431, -5.889], [-4.937, 2.9, -5.89], [-4.993, -0.002, -5.26], [-7.467, -4.322, -5.274], [-2.491, 4.321, -5.298], [-3.253, -0.126, -4.505], [-0.759, 1.552, -4.501], [-3.46, 2.879, -4.511], [-5.731, 4.19, -4.497], [-3.246, 5.887, -4.504], [-5.972, -1.448, -4.503], [-0.757, 4.188, -4.514], [-5.743, 1.57, -4.502], [-0.979, 7.19, -4.508], [-2.492, 1.439, -3.657], [-4.984, -2.878, -3.657], [0.0, 5.755, -3.657], [0.0, 2.878, -3.064], [-2.492, -1.439, -3.064], [-4.984, 2.878, -3.064], [-6.72, 0.128, -2.24], [-1.736, 2.75, -2.24], [-6.498, -2.878, -2.24], [-1.736, 0.128, -2.24], [-4.228, -1.567, -2.24], [-1.513, 5.755, -2.24], [-4.228, 4.445, -2.24], [-6.72, 2.75, -2.24], [-4.005, 1.439, -2.24], [-4.984, 0.0, -1.417], [-7.476, -4.316, -1.417], [-2.492, 4.316, -1.417], [-2.492, 1.439, -0.823], [-4.984, 5.755, -0.823], [-7.476, 1.439, -0.823], [-0.757, 1.311, 0.0], [-5.741, -1.311, 0.0], [-0.979, 4.316, 0.0], [-3.249, 5.627, 0.0], [-0.757, 7.322, 0.0], [-3.471, 0.0, 0.0], [-5.741, 1.311, 0.0], [-3.249, 3.006, 0.0], [-5.963, 4.316, 0.0], [0.0, 2.878, 0.823], [-2.492, -1.439, 0.823], [-4.984, 2.878, 0.823], [-4.984, 0.0, 1.417], [-7.476, -4.316, 1.417], [-2.492, 4.316, 1.417], [-4.228, 1.567, 2.24], [-6.72, -0.128, 2.24], [-4.005, -1.439, 2.24], [-6.72, -2.75, 2.24], [-1.736, -0.128, 2.24], [-6.498, 2.878, 2.24], [-1.736, 5.884, 2.24], [-4.228, 4.188, 2.24], [-1.513, 2.878, 2.24], [-2.492, 1.439, 3.064], [-4.984, -2.878, 3.064], [0.0, 5.755, 3.064], [0.0, 2.878, 3.657], [-2.492, -1.439, 3.657], [-4.984, 2.878, 3.657], [-5.764, -1.599, 4.527], [-3.268, 0.135, 4.524], [-5.934, 1.447, 4.565], [-0.76, 7.079, 4.565], [-5.723, 4.433, 4.545], [-0.957, 1.415, 4.529], [-3.235, 2.774, 4.532], [-0.742, 4.432, 4.525], [-3.491, 5.784, 4.516], [-5.014, -0.056, 5.276], [-7.438, -4.32, 5.35], [-2.492, 4.378, 5.244], [-2.479, 1.442, 5.773], [-5.001, -2.891, 5.933], [0.028, 5.756, 5.926], [-1.746, 5.622, 6.716], [-6.505, -0.026, 6.774], [-4.204, -1.316, 6.764], [-6.699, 3.026, 6.841], [-4.069, 4.308, 6.819], [-1.726, 2.836, 6.933], [-6.685, -2.993, 6.898], [-1.621, 0.057, 6.898], [-4.08, 1.39, 6.936], [-2.503, 7.158, 7.723], [-7.442, -1.456, 7.876], [-5.0, 2.899, 7.84], [-2.512, 4.337, 8.019], [-4.998, -0.014, 8.048], [-7.414, -4.292, 8.202], [-2.514, 1.455, 8.432], [-0.929, 7.229, 8.95], [-0.876, 4.176, 9.013], [-5.745, 1.494, 9.028], [-0.802, 1.455, 9.132], [-3.42, 2.963, 9.068], [-3.16, 5.825, 9.038], [-5.89, -1.316, 9.133], [-3.363, -0.064, 9.121], [-5.858, 4.229, 9.411], [-0.043, 5.725, 9.48], [-4.906, -2.788, 9.576], [-0.202, 5.713, 11.355], [-1.761, -0.679, 11.281], [-5.753, 4.17, 11.61], [-2.363, 3.901, 11.327], [-4.641, 5.709, 11.431], [-5.132, 0.396, 11.337], [-4.654, 2.868, 12.246], [-7.257, 4.57, 12.496], [-0.297, 2.723, 13.753], [-7.528, 0.96, 13.355], [-1.817, 5.721, 13.77], [-3.415, -0.031, 13.408], [-4.339, 6.371, 14.049], [-6.816, -2.4, 15.172], [-0.962, -0.228, 14.694], [-3.517, 6.437, 16.642], [-1.634, 4.788, 16.256], [-4.43, 1.858, 14.609], [1.561, 1.644, 17.441], [-2.718, -0.547, 18.183], [-6.129, 1.602, 19.776], [-2.123, 3.574, 21.064]]}, "structure_relaxed_in_r2scan": {"lattice_angstrom": [[0.0, 8.633, 0.0], [-7.476, -4.317, 0.0], [0.228, 1.149, 36.69]], "species": ["O", "Ba", "Ba", "O", "Ga", "O", "O", "Ga", "Ba", "O", "Ba", "O", "O", "Ga", "Ga", "Ga", "Ga", "O", "O", "O", "O", "O", "O", "O", "O", "O", "Ga", "Ga", "Ga", "Ga", "Ga", "Ga", "O", "O", "O", "O", "O", "O", "O", "O", "O", "Ga", "Ga", "Ga", "Ga", "Ga", "Ga", "O", "O", "O", "O", "O", "O", "O", "O", "O", "Ga", "Ga", "Ga", "Ga", "Ga", "Ga", "O", "O", "O", "O", "O", "O", "O", "O", "O", "Ga", "Ga", "Ga", "Ga", "Ga", "Ga", "O", "O", "O", "O", "O", "O", "O", "O", "O", "Ga", "Ga", "Ga", "Ga", "Ga", "Ga", "O", "O", "O", "O", "O", "O", "O", "O", "O", "Ga", "Ga", "Ga", "Ga", "Ga", "Ga", "O", "O", "O", "O", "O", "O", "O", "O", "O", "Ga", "Ga", "Ga", "Ga", "Ga", "Ga", "O", "O", "O", "O", "O", "O", "O", "O", "O", "Ga", "Ga", "Ga", "Ga", "Ga", "Ga", "Ga", "O", "O", "O", "O", "O", "O", "O", "O", "O", "Ga", "Ga", "O", "Ba", "Ga", "Ba", "O", "Ba", "O", "O", "Ga", "Ga", "O", "O", "Ba", "O", "Ba", "O", "Ba", "Ba", "Ba", "Ba", "Ba", "Ba"], "cartesian_positions_angstrom": [[-0.894, 4.311, -14.52], [-1.536, 6.655, -13.757], [-6.302, -2.425, -13.877], [-4.379, 4.513, -13.494], [-5.672, 3.09, -13.132], [-2.514, 1.506, -12.767], [-7.359, 4.165, -12.912], [-1.134, 0.705, -11.829], [-2.592, 3.851, -11.578], [-0.178, 2.292, -11.381], [-4.517, 0.323, -11.644], [-2.156, -0.864, -11.288], [-4.957, 2.787, -11.286], [-0.017, 5.738, -10.41], [-7.436, -1.655, -9.591], [-2.457, -1.34, -9.513], [-5.008, 2.958, -9.475], [-0.78, 4.32, -9.092], [-3.327, 5.72, -9.08], [-5.707, -1.475, -9.026], [-5.967, 1.406, -8.991], [-3.228, 2.86, -9.009], [-0.978, 1.283, -8.947], [-3.402, 0.141, -8.991], [-0.695, 7.021, -8.944], [-5.836, 4.46, -8.922], [-2.46, 4.33, -8.082], [-5.018, -0.02, -8.039], [0.005, -0.009, -8.017], [-4.961, 5.767, -7.792], [-2.515, 1.444, -7.756], [-7.459, 1.445, -7.516], [-1.734, 2.985, -6.752], [-4.004, 4.354, -6.751], [-4.24, -1.348, -6.742], [-4.227, 1.333, -6.745], [-1.55, -0.017, -6.737], [-1.707, 5.627, -6.727], [-6.524, 0.002, -6.711], [-6.692, -2.998, -6.712], [-6.708, 2.984, -6.684], [-0.012, 2.845, -5.903], [-2.516, -1.434, -5.896], [-4.948, 2.904, -5.898], [-4.988, 0.003, -5.277], [-7.473, -4.315, -5.279], [-2.489, 4.315, -5.306], [-3.256, -0.128, -4.479], [-0.759, 1.563, -4.475], [-3.467, 2.882, -4.485], [-5.734, 4.185, -4.472], [-3.242, 5.885, -4.483], [-5.966, -1.436, -4.473], [-0.759, 4.184, -4.484], [-5.737, 1.567, -4.474], [-0.981, 7.196, -4.477], [-2.492, 1.439, -3.657], [-4.984, -2.878, -3.657], [0.0, 5.755, -3.657], [0.0, 2.878, -3.064], [-2.492, -1.439, -3.064], [-4.984, 2.878, -3.064], [-6.72, 0.128, -2.24], [-1.736, 2.75, -2.24], [-6.498, -2.878, -2.24], [-1.736, 0.128, -2.24], [-4.228, -1.567, -2.24], [-1.513, 5.755, -2.24], [-4.228, 4.445, -2.24], [-6.72, 2.75, -2.24], [-4.005, 1.439, -2.24], [-4.984, 0.0, -1.417], [-7.476, -4.316, -1.417], [-2.492, 4.316, -1.417], [-2.492, 1.439, -0.823], [-4.984, 5.755, -0.823], [-7.476, 1.439, -0.823], [-0.757, 1.311, 0.0], [-5.741, -1.311, 0.0], [-0.979, 4.316, 0.0], [-3.249, 5.627, 0.0], [-0.757, 7.322, 0.0], [-3.471, 0.0, 0.0], [-5.741, 1.311, 0.0], [-3.249, 3.006, 0.0], [-5.963, 4.316, 0.0], [0.0, 2.878, 0.823], [-2.492, -1.439, 0.823], [-4.984, 2.878, 0.823], [-4.984, 0.0, 1.417], [-7.476, -4.316, 1.417], [-2.492, 4.316, 1.417], [-4.228, 1.567, 2.24], [-6.72, -0.128, 2.24], [-4.005, -1.439, 2.24], [-6.72, -2.75, 2.24], [-1.736, -0.128, 2.24], [-6.498, 2.878, 2.24], [-1.736, 5.884, 2.24], [-4.228, 4.188, 2.24], [-1.513, 2.878, 2.24], [-2.492, 1.439, 3.064], [-4.984, -2.878, 3.064], [0.0, 5.755, 3.064], [0.0, 2.878, 3.657], [-2.492, -1.439, 3.657], [-4.984, 2.878, 3.657], [-5.754, -1.594, 4.484], [-3.284, 0.136, 4.495], [-5.939, 1.45, 4.526], [-0.755, 7.1, 4.524], [-5.724, 4.446, 4.496], [-0.969, 1.409, 4.485], [-3.238, 2.77, 4.473], [-0.745, 4.452, 4.485], [-3.476, 5.763, 4.489], [-5.027, -0.053, 5.288], [-7.425, -4.306, 5.342], [-2.478, 4.344, 5.296], [-2.502, 1.454, 5.76], [-4.978, -2.885, 5.926], [0.011, 5.794, 5.926], [-1.754, 5.666, 6.696], [-6.484, 0.011, 6.713], [-4.221, -1.298, 6.742], [-6.705, 3.045, 6.786], [-4.05, 4.308, 6.77], [-1.733, 2.939, 6.735], [-6.723, -2.984, 6.774], [-1.661, 0.098, 6.887], [-4.08, 1.41, 6.947], [-2.513, 7.172, 7.735], [-7.467, -1.439, 7.735], [-5.011, 2.944, 7.886], [-2.542, 4.351, 8.043], [-5.025, -0.004, 8.087], [-7.434, -4.279, 8.194], [-2.561, 1.397, 8.439], [-0.934, 7.25, 8.94], [-0.861, 4.18, 8.839], [-5.763, 1.507, 9.007], [-0.814, 1.52, 9.027], [-3.369, 2.947, 9.052], [-3.199, 5.846, 9.001], [-5.948, -1.341, 9.036], [-3.386, -0.105, 9.126], [-5.794, 4.266, 9.153], [-0.07, 5.71, 9.449], [-4.942, -2.766, 9.588], [-0.352, 5.364, 11.213], [-2.039, -1.306, 11.386], [-5.611, 4.231, 11.77], [-1.616, 3.139, 11.327], [-4.798, 5.878, 11.439], [-5.291, 0.558, 11.579], [-4.375, 3.026, 12.287], [-7.341, 4.237, 12.127], [-0.487, 2.522, 15.468], [-7.391, 0.427, 14.463], [-1.672, 5.654, 14.648], [-3.35, -0.002, 13.297], [-4.277, 6.512, 14.453], [-6.45, -3.067, 15.51], [-0.519, -0.552, 14.557], [-3.685, 6.94, 16.982], [-1.93, 5.018, 17.08], [-3.93, 1.972, 14.608], [1.564, 1.718, 17.879], [-2.877, 0.166, 18.277], [-6.568, 1.885, 20.501], [-2.659, 4.02, 21.667]]}}], "notes_on_the_results": {"notes": ["in cell 1 the two interfaces together hold much more O than the semiconductor's formula gives, as the search could add and remove atoms; a real contact with less O to draw on could have another barrier", "in cell 1 none of the contact's atoms is clear of the semiconductor's, so the Fermi level is the reacted layer's, which needn't be a metal", "at electron barriers under 0.27 eV the Fermi level is inside r²SCAN's own conduction band, whose electrons may hold the barrier up", "in its cell the two crystals have mixed, so the interface isn't abrupt: the barrier there is that of the mixed layer found, and not of the contact's own crystal and face, and the interface energy includes the heat of that reaction, as far as this thin cell and short search let it go", "the search could add or remove atoms at the chemical potentials given, as if from a reservoir, and the interface energy includes what that gained; had the two crystals been their only source, with pure elements left over, the same cells would give −2.33 J/m², or less if those elements reacted in turn", "in cell 1 the thin contact has sheared, changed its structure or lost its order, as most atoms in its middle have left its crystal's sites, and the interface energy includes what that gained"]}, "run_times": ["structure search with the learned potential PET-MAD, 2 runs (161 to 171 atoms): 804 to 949 s each on 16 vCPUs (AMD EPYC).", "r²SCAN relaxation in our DFT code (171 atoms): 579 s on 16 vCPUs (AMD EPYC).", "r²SCAN single point in our DFT code (171 atoms): 1,419 s on 16 vCPUs (AMD EPYC)."]}